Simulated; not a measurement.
{"formula": "Rb3Pb2NiF9", "space_group": "P-3m1", "property": "refractive index and optical absorption", "method": {"name": "r²SCAN+U by independent particles, moved to HSE06's gap, without excitons, local fields, phonons or spin–orbit coupling", "program": "dft", "known_error": "We have no test on magnets, and in our tests on 54 other crystals with direct gaps over 1.2 eV, it missed the refractive index measured below the gap by 3% on average."}, "notes": ["In a magnet one shift for all transitions is crude, and those within an ion's own shell, which colour many such crystals, are missing. If p, d or f levels of Pb form a band edge, spin–orbit coupling mixes them, which can brighten a weak or forbidden transition, though not one that parity forbids, and can shrink the spread between polarisations.", "Spin–orbit coupling, which is left out, narrows the band gap by an estimated 0.72 eV, and may move the onsets by as much.", "The onsets share the error of HSE06's gap. In our tests on 44 magnetic insulators of 3d metals, HSE06 missed the measured gap, mostly an edge of absorption, by 0.7 eV on average, and was usually too wide.", "The remaining notes are on the crystal's structure and ground state.", "In our tests on five chlorides and bromides, the gap in r²SCAN with a U was up to 1.5 eV too narrow. We have tested no fluoride, whose gap may be several eV too narrow.", "With spin–orbit coupling a gap in r²SCAN+U is usually too narrow, so it needn't be nearer the real one than the gap without.", "r²SCAN+U can choose the wrong magnetic order, or give one to a crystal that really has none."], "caution": "Some of these results are doubtful; see the notes after them.", "values": {"refractive_index_at_long_wavelengths": 1.62, "electronic_permittivity": 2.62, "refractive_index_at_589_nm": 1.64, "refractive_index_at_589_nm_by_polarisation": {"across c": 1.64, "along c": 1.65}, "birefringence_at_long_wavelengths": 0.004, "birefringence_at_589_nm": 0.004, "abbe_number": 36, "onset_of_direct_absorption_at_1_per_μm_eV": 5.38, "onset_above_band_gap_eV": 0.26, "onset_of_direct_absorption_at_10_per_μm_eV": 5.57, "direct_absorption_at_589_nm_per_μm": 0, "efficiency_of_an_ideal_solar_cell_0.5_μm_thick_by_direct_absorption_percent": 0.0}, "structure": {"cell": {"a": 6.408, "c": 7.836}, "sites": [["Rb", "1a", 0, 0, 0], ["Rb", "2d", "1/3", "2/3", 0.3377], ["Pb", "2d", "1/3", "2/3", 0.8101], ["Ni", "1b", 0, 0, 0.5], ["F", "3e", 0.5, 0, 0], ["F", "6i", 0.1478, 0.8522, 0.6488]], "relaxed_in": "r²SCAN+U (U = 2.4 eV on Ni)", "starting_structure": "a calculated one from the Alexandria database"}, "ground_state": {"method": "r²SCAN+U", "program": "dft", "energy_above_hull_meV_per_atom": 42, "magnetic_order": "antiferromagnetic"}, "notes_on_the_results": {"notes": ["Every transition is moved up by 0.98 eV, which makes the least direct gap 5.34 eV, as in HSE06. The band gap in HSE06 is 5.12 eV, and without phonons nothing is absorbed between the two.", "The transition across r²SCAN+U's least direct gap is weak: its Kane energy 2|p|²/m is 0.96 eV, as a mean over polarisations (1.4 across c and 0.00 along c). The first transition at that point whose mean Kane energy is 1 eV or more lies 0.66 eV higher.", "Some polarisation reaches 1 per μm at 5.34 eV, and at 5.48 eV all of them do, a spread of 0.14 eV. By axis, it is first reached at 5.36 eV across c and 5.47 eV along c.", "Up to 12 eV, the mean ε₂, smoothed by 0.1 eV, has peaks of 3.0 at 6.3 eV and 1.8 at 9.2 eV.", "The order of its spins splits polarisations that the given structure makes alike, so the spread of the onsets is unsure, and the birefringence may owe something to that order.", "The remaining notes are on the crystal's structure and ground state.", "The ground state's band edges weren't searched for again with spin–orbit coupling, so its gap with that may be too wide."]}, "run_times": {"this_property": ["HSE06 single point with band energies (30 atoms, 12 k-points, bands at 6 k-points, spin-polarised): 1.9 min on 16 vCPUs (Intel Xeon).", "r²SCAN+U single point with independent-particle optics (30 atoms, 72 k-points, 255 bands, k·p interpolation between the k-points, spin-polarised): 3.4 min on 16 vCPUs (Intel Xeon).", "r²SCAN+U single point with independent-particle optics (30 atoms, 72 k-points, 1 k-point for the optics, 69 empty bands, spin-polarised): 2.1 min on 16 vCPUs (Intel Xeon).", "Together these used 2.0 vCPU-hours."]}}